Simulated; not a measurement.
{"property": "capture of carriers at a defect's level", "host": "hexagonal La₂O₃", "formula": "La2O3", "space_group": "P-3m1", "defect": "Ge on a site of La", "symbol": "Ge_La", "level": "(-1/-2)", "series": ["Capture at the levels of Ge_La in hexagonal La₂O₃", "Capture at the (-1/-2) level of Ge_La in hexagonal La₂O₃, alone and with a neighbouring defect", "Capture at the (-1/-2) level of defects on a site of La in hexagonal La₂O₃", "Capture at the (-1/-2) level of Ge on a cation's site, in several hosts"], "method": "Every value is calculated by DFT, and not measured, in our plane-wave PAW DFT code. Each is under its method's name: the screened hybrid HSE06; DD-r²SCAN, which is r²SCAN with a share of 1/ε∞ = 0.225 of unscreened exact exchange; the middle-range hybrid HISS; or plain r²SCAN, whose gap is too narrow. The cell has 120 sites, on r²SCAN's lattice, with one mean-value k-point and smooth cutoffs centred on 510 eV (HSE06 and HISS) and 540 eV (DD-r²SCAN and r²SCAN). Each charge's start came from a search of many sites, shapes and spins in r²SCAN and HSE06, on an earlier build. HSE06 relaxed those starts. To find two states that a downhill path joins, one charge's structure is then given the other charge and relaxed. Each method relaxed both states at those spins, and followed each along the line through the minima, with closed shells kept unpolarised. Lower electronic states were searched for at both minima's structures, and not at the other points. The points take a looser SCF tolerance than the default, which moved a test's energy by under 0.2 meV. Where the carrier leaves its orbital on the defect, the difference of the two curves is extended as a straight line. Levels have Kumagai and Oba's correction (Phys. Rev. B 89, 195205), and count from that method's own band edges. The ions beyond the cell are added, as a second vibration that a point charge displaces, to the relaxation energies, Huang–Rhys factors, light, barriers and cross-sections. Cross-sections follow Alkauskas, Yan and Van de Walle (Phys. Rev. B 90, 075202), on each method's anharmonic curves. All take HSE06's electron–phonon coupling with the bands within 26 meV of the edge, uncorrected for the cell's charge, and a point charge's Sommerfeld factor at HSE06's harmonic mean mass. That analysis is by our own code. There is no spin–orbit coupling, dispersion term, vibrational entropy or narrowing of the gap by vibrations.", "lab_check": {"result": "This kind missed most of the marks that were set before it was compared with measurements. Only its levels passed. The figures are HSE06's, mostly for Si, Ge and GaN, and no gate oxide or silicon nitride was checked.", "levels": "Passed in HSE06 and DD-r²SCAN, and missed in the other two. 55 of 57 were found, and missed by 0.13 eV on average (10% of the gap), and by up to 0.67. DD-r²SCAN's missed by 0.13, HISS's by 0.18 and r²SCAN's by 0.28. Differences within a host missed by 0.14 eV, which is 90% of their mean size, though those over 0.2 eV had the right sign in 93% of pairs. The only three in oxides (Ga₂O₃ and ZnO) were all about 0.4 eV too shallow (34 to 71% of their depth). HSE06's gaps of GaN and AlN are 8% too narrow, and the other hybrids' 5 to 16% too wide. Oxides' gaps may be further off.", "relaxation_energies": "Missed. 20 were too large by 0.17 eV on average (53% of the measured mean), as an offset and not a factor, and the other hybrids' were larger still. In GaN about 0.07 eV of that comes from how the measured ones are defined. Changes within a host were good to 28%, and those over 0.1 eV had the right sign in 96% of pairs. Ten phonon energies were 37% too low, largely as they leave out the ions beyond the cell.", "light": "Missed. All 16 energies were too low, by 0.45 eV on average (17%; DD-r²SCAN's missed by 12% and HISS's by 11%) and by up to 1.3 in ZnO, though changes over 0.2 eV within a host all had the right sign. Ten widths in GaN were within 11% on average, but their order was unreliable.", "cross_sections": "Missed badly. 30 of 44 got a value. The 16 that release under three times their relaxation energy were off by a median factor of 10, and by up to 10⁵. The other 14 were off by a median factor of about 6,000, and by up to 10¹⁰ or more, nearly all too low, as were all 7 at attractive centres.", "barriers": "Missed. The cross-sections' own had a value for only 11, which missed by 0.02 eV on average, or as much as their size. Of the 16 classical barriers on the curves, 8 were under 0.1 eV, and the rest were 0.12 to 2.3 eV. So a high barrier or a small cross-section here doesn't show that the real capture is slow."}, "known_error": "A random sample, of 69 levels of 25 defects, was repeated in HSE06 in a cell about twice as large, at one k-point. In gaps over 2 eV the levels moved by 0.3% of the gap on average, the relaxation energies by 1.5% of their mean and the barriers by 5% of theirs. In narrower gaps those were 1.3%, 7% and 27%, the last mostly in a few cases. Cross-sections typically moved under twofold, but at worst by over 10⁵ (in Ge). By the later, fuller set of those repeats, about one in nine distances between the minima, and one in seven Huang–Rhys factors, moved by 10% or more. Searching 26 crossings in all coordinates changed their barriers by about 20% of their mean, and lowered 5 by over 0.1 eV. In a small cell, VASP's HSE06 repeated 172 sums of the two relaxation energies to 0.3% of their mean in the wider gaps, and to 0.5% in the narrower. In one more it ended in another electronic state, and was 55% higher. A barrier that rests on an extended curve is rough. Searching 61 defects again, with three times the random moves, found a lower state at 7 of their 183 stable charges (4%).", "definitions": "Q is the mass-weighted distance along the straight line from the higher charge's minimum (x = 0) to the lower's (x = 1). A charge's relaxation energy is its energy at the other's structure above its own minimum. Its phonon energy is from the cell's curvature along Q about that minimum, and its Huang–Rhys factor counts the phonons in its relaxation. A barrier on the curves is the least classical energy at which the two states meet, with the carrier at its band's edge. Tunnelling or a crossing off the line can make a real activation energy far lower, and a repulsive centre's field adds to it. Marcus's is (released − λ)²/4λ, for the mean relaxation energy λ, where the two are within twofold. A capture is inverted if it releases more than the final charge's relaxation energy. Light's energies are vertical ones, between the level and that band's edge. They're given where they lie in the gap and both charges keep the carrier on the defect, and don't show that it glows. A width is at half height, for a Gaussian. It takes one vibration along the line for all those in the cell, and so is narrower than they would give wherever soft and stiff ones both take part. A cross-section is for direct capture by many phonons alone, into one final structure, and is the coefficient over √(3kT/m), with the density-of-states mass. It leaves out capture through excited or hydrogen-like states, other vibrations, Auger capture and light, so a real one can be far larger. The carrier is taken to be in its band, though many oxides trap holes by themselves. A host's atom between the sites, with an empty site beside it, has sometimes just swung aside by about 1 Å, with its bonds whole. A small v is a vacancy.", "notes_with_values_in_HSE06_unless_they_name_another_method": ["In this host HSE06 traps a hole with no defect, about 0.29 eV from its band's edge. So a defect binds one only by as much as its level is deeper than that.", "Some of these results are doubtful; see the notes after them."], "band_gap_eV": {"HSE06": 5.24, "DD-r²SCAN": 6.03, "HISS": 5.89, "r²SCAN": 4.23}, "level_above_valence_band_eV": {"HSE06": 4.78, "DD-r²SCAN": 5.29, "HISS": 5.45, "r²SCAN": 4.08}, "distance_between_the_minima_u½Å": {"HSE06": 7.74, "DD-r²SCAN": 7.78, "HISS": 7.7, "r²SCAN": 7.45}, "longest_move_of_an_atom_Å": {"HSE06": 0.84, "DD-r²SCAN": 0.89, "HISS": 0.88, "r²SCAN": 0.83}, "part_of_each_relaxation_energy_from_ions_beyond_the_cell_eV": 0.31, "states": [{"charge": -1, "net_spin_μB": 0, "structure_in_HSE06": "One Ge lies 0.73 Å from a 7-fold site of La, with 3 O at 1.90 to 2.05 Å. Of the host's other atoms, these have drawn together: O–La from 3.68 to 2.62 Å.", "relaxation_energy_eV": {"HSE06": 1.96, "DD-r²SCAN": 2.09, "HISS": 2.13, "r²SCAN": 1.89}, "phonon_energy_meV": {"HSE06": 24, "DD-r²SCAN": 26, "HISS": 26, "r²SCAN": 24}, "Huang_Rhys_factor": {"HSE06": 75.0, "DD-r²SCAN": 74.0, "HISS": 75.0, "r²SCAN": 71.0}}, {"charge": -2, "net_spin_μB": 1, "structure_in_HSE06": "One Ge lies 0.88 Å from a 7-fold site of La, with 2 O at 1.93 to 1.98 Å and 1 La at 3.25 Å. Of the host's other atoms, these have drawn together: O–La from 3.68 to 2.60 Å.", "relaxation_is_a_rough_one_from_an_extended_curve_in": "HSE06, DD-r²SCAN, HISS and r²SCAN", "relaxation_energy_eV": {"HSE06": 2.02, "DD-r²SCAN": 2.16, "HISS": 2.11, "r²SCAN": 1.63}, "phonon_energy_meV": {"HSE06": 19, "DD-r²SCAN": 19, "HISS": 20, "r²SCAN": 18}, "Huang_Rhys_factor": {"HSE06": 97.0, "DD-r²SCAN": 100.0, "HISS": 95.0, "r²SCAN": 77.0}}], "electron_capture": {"reaction": "Ge_La(-1) + e⁻ → Ge_La(-2)", "centre": "repulsive", "energy_released_eV": {"HSE06": 0.46, "DD-r²SCAN": 0.74, "HISS": 0.44, "r²SCAN": 0.15}, "barrier_rests_on_an_extended_curve_in": "HSE06, DD-r²SCAN and r²SCAN", "Marcus's_barrier_eV": {"HSE06": 0.29, "DD-r²SCAN": 0.22, "HISS": 0.33, "r²SCAN": 0.37}, "absorbed_light_that_frees_the_carrier_eV": {"HSE06": 2.43, "DD-r²SCAN": 2.83, "HISS": 2.58, "r²SCAN": 2.03}, "direct_multiphonon_cross_section_at_300_K_cm²": {"HSE06": 3.8e-23, "DD-r²SCAN": 4.4e-22, "HISS": 1.1e-24, "r²SCAN": 2e-24}, "its_range_among_the_hybrids_in_decades": 2.6, "in_HSE06": {"coupling_eV_per_u½Å": 0.0093, "coupling_taken_at": "Ge_La(-2)", "Sommerfeld_factor_at_300_K": 0.052, "coefficient_at_300_K_cm³_per_s": 4.4e-16, "cross_section_cm²": {"150 K": "under 1e-24", "450 K": 7.5e-21}, "its_activation_energy_near_300_K_eV": 0.4}}, "hole_capture": {"reaction": "Ge_La(-2) + h⁺ → Ge_La(-1)", "centre": "attractive", "energy_released_eV": {"HSE06": 4.78, "DD-r²SCAN": 5.29, "HISS": 5.45, "r²SCAN": 4.08}, "barrier_on_the_curves_eV": {"HSE06": "over 2.5", "DD-r²SCAN": "over 2.5", "HISS": "over 2.5"}, "Marcus's_barrier_eV": {"HSE06": 0.97, "DD-r²SCAN": 1.18, "HISS": 1.3, "r²SCAN": 0.76}, "emitted_light_eV": {"HSE06": 2.81, "DD-r²SCAN": 3.2, "HISS": 3.31, "r²SCAN": 2.19}, "its_width_at_0_K_eV": {"HSE06": 0.41, "DD-r²SCAN": 0.41, "HISS": 0.42, "r²SCAN": 0.41}, "doubts_on_the_cross_section": "The coupling along the line is very weak, as it is where symmetry forbids it, so other vibrations, or a band just past the edge, may carry the capture. An attractive centre often captures much faster through its hydrogen-like states.", "direct_multiphonon_cross_section_at_300_K_cm²": {"HSE06": "under 1e-24", "DD-r²SCAN": "under 1e-24", "HISS": "under 1e-24", "r²SCAN": "under 1e-24"}, "in_HSE06": {"coupling_eV_per_u½Å": 0.0008, "coupling_taken_at": "Ge_La(-2)", "Sommerfeld_factor_at_300_K": 17.0}}, "agreement_between_methods": {"the_level_lies": {"in the gap's upper half": "HSE06, DD-r²SCAN, HISS and r²SCAN"}, "the_lower_barrier_on_the_curves_is": {"the electron's": "HSE06, DD-r²SCAN, HISS and r²SCAN"}, "the_electron's_capture_is": {"not inverted": "HSE06, DD-r²SCAN, HISS and r²SCAN"}, "the_hole's_capture_is": {"inverted": "HSE06, DD-r²SCAN, HISS and r²SCAN"}, "range_of_λ_among_the_hybrids_as_percent_of_its_mean": 6}, "atoms_in_HSE06": {"orbital_that_takes_the_carrier": "By Löwdin's projections at x = 0.43 and one k-point, which can make like atoms differ, it has 32% on Ge1 (mostly p), 8% on La8 (mostly d), 8% on La7 (mostly d), 7% on O2 (mostly p) and 6% on O1 (mostly p), and 6% on the half of the atoms that is furthest from the defect.", "bonds_and_near_distances_that_change_most_Å_from_-1_to_-2": ["O2–Ge1 1.904 → 2.660", "La6–O2 2.635 → 2.245", "La3–O8 2.667 → 2.981", "O8–La9 2.910 → 2.599", "O1–La5 2.635 → 2.369", "La6–O8 2.627 → 2.870"], "columns": "atom | place at x = 0, in Å from the defect's middle | move to x = 1, in Å | moments at x = 0 and 1, in μB | Bader charges likewise", "nearest_atoms": ["Ge1 | 0.00 0.00 0.00 | 0.18 -0.20 0.33 | 0.00 0.41 | 1.28 0.72", "O1 | 1.54 -0.46 1.01 | 0.47 -0.07 -0.18 | 0.00 0.06 | -1.40 -1.41", "O2 | -1.54 -0.46 1.01 | -0.81 -0.22 -0.01 | 0.00 0.04 | -1.40 -1.38", "O3 | 0.00 -1.76 -1.03 | 0.07 0.08 0.06 | 0.00 0.05 | -1.44 -1.43", "O4 | 0.00 3.06 1.08 | 0.00 -0.01 0.03 | 0.00 0.00 | -1.38 -1.38", "O5 | 2.33 1.92 -1.28 | -0.04 0.02 -0.02 | 0.00 0.02 | -1.44 -1.45", "O6 | -2.33 1.92 -1.28 | 0.05 0.01 -0.04 | 0.00 0.01 | -1.44 -1.45", "La1 | 2.02 -0.44 -2.71 | 0.00 0.01 0.07 | 0.00 0.03 | 2.13 2.13", "O7 | 0.00 0.61 -3.35 | 0.00 0.00 0.08 | 0.00 0.01 | -1.40 -1.41", "La2 | -2.02 -0.44 -2.71 | -0.02 0.03 0.08 | 0.00 0.02 | 2.13 2.14", "La3 | -1.94 -2.82 0.34 | 0.00 -0.03 0.04 | 0.00 0.06 | 2.13 2.10", "La4 | 1.94 -2.82 0.34 | 0.03 -0.09 -0.01 | 0.00 0.04 | 2.13 2.11", "La5 | 3.81 0.68 0.31 | 0.14 0.05 -0.02 | 0.00 0.01 | 2.15 2.13", "La6 | -3.81 0.68 0.31 | -0.15 0.05 0.02 | 0.00 0.01 | 2.15 2.12", "La7 | 1.95 -0.55 3.47 | 0.01 -0.02 -0.09 | 0.00 0.06 | 2.13 2.11", "La8 | -1.95 -0.54 3.47 | -0.06 -0.02 -0.17 | 0.00 0.07 | 2.13 2.10", "O8 | -3.78 -1.53 -1.11 | -0.30 -0.09 -0.21 | 0.00 0.00 | -1.47 -1.47", "La9 | -5.94 -0.42 -2.70 | 0.01 -0.05 -0.02 | 0.00 0.00 | 2.12 2.12"]}, "curves_in_HSE06": {"columns": "x | Q in u½Å | the cell's energy in eV above its own minimum, of Ge_La(-1) | of Ge_La(-2). Brackets mark a point that the curve leaves out, as one charge's electrons are changing their state there or before it, and a dash one that wasn't obtained.", "points": ["-0.66 | -5.09 | 2.612 | (3.153)", "-0.50 | -3.89 | 1.420 | (1.968)", "-0.35 | -2.70 | 0.629 | (1.184)", "-0.21 | -1.61 | 0.203 | (0.763)", "0.00 | 0.00 | 0.000 | (0.568)", "0.14 | 1.11 | 0.071 | (0.646)", "0.29 | 2.21 | 0.247 | (0.828)", "0.43 | 3.32 | 0.483 | 0.668", "0.57 | 4.43 | 0.747 | 0.409", "0.71 | 5.53 | 1.028 | 0.191", "0.86 | 6.64 | 1.326 | 0.050", "1.00 | 7.74 | 1.656 | 0.000", "1.24 | 9.61 | 2.327 | 0.153", "1.47 | 11.41 | 3.173 | 0.608", "1.71 | 13.27 | 4.291 | 1.400"]}, "host_crystal": {"primitive_cell_Å": ["3.9352 0.0000 0.0000", "-1.9676 3.4080 0.0000", "0.0000 0.0000 6.1270"], "supercell_matrix": [[2, 4, 0], [2, -2, 0], [-1, -2, -2]], "nearest_image_Å": 13.6, "means_over_directions_in_r²SCAN": {"optical_permittivity": 4.45, "static_permittivity": 26.2, "mean_longitudinal_optical_phonon_meV": 64}, "masses_of_one_band_and_valley_in_HSE06": {"electron": {"density_of_states": 1.0, "harmonic_mean": 1.0}, "hole": {"density_of_states": 2.3, "harmonic_mean": 1.9}}}, "notes_on_the_results": {"notes_with_values_in_HSE06_unless_they_name_another_method": ["Ge_La(-2) is never the lowest charge (a negative U), by at least 0.30 eV: -1 and -3 are equal at 4.47 eV from the valence band's edge.", "In HSE06 and DD-r²SCAN the bound on the hole's barrier holds only on this straight line. Two parabolas with the mean relaxation energy would cross at under half that height, so a bent path may be far lower.", "In HSE06, DD-r²SCAN, HISS and r²SCAN an atom moves by over 0.6 Å, so one straight vibration describes the change only roughly."]}, "run_times": ["HSE06 relaxation and search for lower electronic states in our DFT code, 3 runs (120 atoms): 21 to 31 s each on one H100.", "HSE06 in our DFT code: both charges' relaxations, the points of both curves, and the searches for lower electronic states (120 atoms): 206 s on one H100.", "HSE06 relaxation of the perfect supercell, and band edges in the primitive cell, in our DFT code (120 atoms): 19 s on one H200.", "HSE06 electron–phonon couplings with the band edges in our DFT code (120 atoms): 130 s on one H100.", "DD-r²SCAN in our DFT code: both charges' relaxations, the points of both curves, and the searches for lower electronic states (120 atoms): 260 s on one H100.", "DD-r²SCAN relaxation of the perfect supercell, and band edges in the primitive cell, in our DFT code (120 atoms): 19 s on one H200.", "HISS in our DFT code: both charges' relaxations, the points of both curves, and the searches for lower electronic states (120 atoms): 247 s on one H100.", "HISS relaxation of the perfect supercell, and band edges in the primitive cell, in our DFT code (120 atoms): 31 s on one H200.", "r²SCAN in our DFT code: both charges' relaxations, the points of both curves, and the searches for lower electronic states (120 atoms): 1,167 s on 32 vCPUs (AMD EPYC 9755).", "r²SCAN relaxation of the perfect supercell, and band edges in the primitive cell, in our DFT code (120 atoms): 18 s on 32 vCPUs (AMD EPYC)."]}